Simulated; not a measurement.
{"formula": "Ag2TeS3", "space_group": "Cc", "property": "point defect", "of": {"defect": "Fe on Te's site"}, "method": {"name": "r²SCAN supercell at one k-point, searched from several starting structures in PBEsol, corrected for its size, and set against HSE06's band edges", "program": "VASP 6.6.1, with our DFT code for the band edges and the permittivity, and pydefect 0.10.1 for the correction", "known_error": "Twenty-nine levels of Ti to Cu, nearly all in tetrahedral semiconductors, were 0.2 eV from measured ones on average, but both in gaps of over 3.5 eV were 0.8 too high; formation energies were 0.5 eV off for Schottky and Frenkel pairs, nearly all in halides, and a like calculation of neutral oxygen vacancies was 0.8 eV off."}, "notes": ["Charges from +4 to −4 were calculated, in a supercell of 48 atoms whose images lie 11.4 Å apart. There, at one mean-value k-point, away from Γ, VASP relaxed 44 defect structures with PBEsol, and then, with r²SCAN, the best at each charge that the defect held. A relaxation stops, often at its first step in the second functional, once it is predicted to gain under 4 meV more in the first or 8 meV in the second, and that gain is counted. One that runs out of steps may have up to 50 meV left. The size correction (after Kumagai and Oba) uses a static permittivity of 10.0 to 14.6 by axis.", "The band edges are HSE06's, by our DFT code, 2.3 eV apart. Aligned by the mean electrostatic potential, HSE06's valence-band top lies 0.47 eV below r²SCAN's, and its conduction-band bottom 0.23 eV above r²SCAN's, whose gap is 1.57 eV with the supercell's settings. These values leave out spin–orbit coupling, which narrows the ground state's gap by 0.04 eV. Unless it is said below, a deep level stays put while those edges move, so its depth changes by that edge's shift.", "Only the nearest neighbours are listed, so longer bonds may be left out.", "The remaining notes are on the crystal's structure and ground state.", "r²SCAN puts Cu's and Ag's filled d levels too high, so such a compound's gap is typically 0.6 to 1.1 eV too narrow, and can close."], "caution": "Some of these results are doubtful; see the notes after them.", "structure": {"cell": {"a": 6.832, "b": 11.562, "c": 7.987, "beta": 115.79}, "sites": [["Ag", "4a", 0, 0.0499, 0], ["Ag", "4a", 0.004, 0.2808, 0.455], ["Te", "4a", 0.0149, 0.3954, 0.9857], ["S", "4a", 0.2308, 0.2287, 0.1007], ["S", "4a", 0.2598, 0.4601, 0.6801], ["S", "4a", 0.281, 0.128, 0.6375]], "relaxed_in": "r²SCAN", "starting_structure": "a measured one from the Crystallography Open Database"}, "values": {"stable_charges": null, "transition_levels": null, "formation_energy_with_fermi_level_at_valence_band_top_eV": null, "formation_energy_with_fermi_level_in_mid_gap_eV": null}, "ground_state": {"method": "r²SCAN", "program": "our DFT code", "energy_above_hull_meV_per_atom": 0, "magnetic_order": "none"}, "notes_on_the_results": {"notes": ["The defect's levels aren't settled, since at a charge of −4 the whole cell rearranged. Started from the same rearrangement, the perfect supercell gains nothing that matters in PBEsol, so the rearrangement is the defect's own, and reaches too far for this cell.", "The study goes on without counting those runs of the defect, so none of the numbers below is settled. That leaves no calculated state at a charge of −4, though one there may be stable. It may lie far lower, so any formation energy below may be far too high, and any charge beyond those that were calculated is a guess. As the Fermi level rises through the gap, the defect's charge goes from +1 to 0, then −1, then −2, then −3. (+1/0) lies 0.49 eV above the valence-band top and 1.79 eV below the conduction-band bottom. (0/−1) lies 0.96 eV above the valence-band top and 1.31 eV below the conduction-band bottom. (−1/−2) lies 1.90 eV above the valence-band top and 0.37 eV below the conduction-band bottom. (−2/−3) lies 2.10 eV above the valence-band top and 0.17 eV below the conduction-band bottom.", "At a charge of −2, with four unpaired electrons and 80% of the atoms' spin on one Fe, it has 4 S at 2.26 to 2.29 Å, where Te had 3 S at 2.36 to 2.40 Å, and lies 0.5 Å off the site, and one S atom has moved 0.9 Å towards the defect's site. At a charge of −3, with five unpaired electrons and 82% of the atoms' spin on one Fe, it has 4 S at 2.22 to 2.29 Å, where Te had 3 S at 2.36 to 2.40 Å, and lies 0.4 Å off the site, and one S atom has moved 1.0 Å towards the defect's site. At a charge of −1, with five unpaired electrons and 81% of the atoms' spin on one Fe, it has 4 S at 2.22 to 2.54 Å, where Te had 3 S at 2.36 to 2.40 Å, and lies 0.5 Å off the site. At a charge of 0, with four unpaired electrons and 87% of the atoms' spin on one Fe, it has 4 S at 2.16 to 2.48 Å, where Te had 3 S at 2.36 to 2.40 Å, and lies 0.7 Å off the site, and 2 S atoms have moved 0.6 to 0.7 Å towards the defect's site. At a charge of +1, with three unpaired electrons and 87% of the atoms' spin on one Fe, it has 4 S at 2.12 to 2.40 Å, where Te had 3 S at 2.36 to 2.40 Å, and lies 0.5 Å off the site, and 2 S atoms have moved 0.6 to 0.7 Å towards the defect's site.", "Formation energy, not settled: 1.32 eV with the Fermi level in mid-gap (1.02 eV at the valence-band top and −0.35 eV at the conduction-band bottom), under the conditions of growth that favour the defect most, with chemical potentials, counted from the elements at 0 K, of −1.53 eV for Fe and −0.09 eV for Te, in equilibrium with solid AgS₂ (structure by analogy), solid Ag₂S from the Materials Project and solid AgFeS₂ from the Materials Project. Where the energy is below zero, the defect would form until it had moved the Fermi level.", "At a charge of 0 the defect can capture an electron from the conduction-band bottom, which frees 1.31 eV. Its luminescence isn't settled, since its levels aren't, so these numbers are only for information. The atoms then move, by 4.1 amu^½ Å in mass-weighted distance, and give 0.23 eV to phonons, so the emission peaks at 1.09 eV. Of that relaxation, 0.08 eV is the correction for the cell's size, mostly for the ions' polarisation beyond it. The motion and its forces are only those within the cell. By the forces that set off that motion, the phonons' mean energy is 26 meV, and so the Huang–Rhys factor is 8.6. That makes the band 0.18 eV wide at half its height in the cold, and 0.26 eV at 300 K. The two states' parabolas cross 1.3 eV up, which is the classical barrier to capture without light. Any error in HSE06's gap passes into these energies.", "At a charge of −4 at least one starting structure didn't settle, or rearranged the whole cell, and is left out. Where Fe has a partly filled d or f shell, its levels are less sure, since r²SCAN misplaces such a shell. That near the conduction-band bottom, and at so high a charge, (−2/−3) may not lie in the gap at all, given the error of the correction for the cell's size.", "These further numbers aren't settled. A state at a charge of −4 isn't counted, since the whole cell rearranged. If it is counted, then by r²SCAN's own states, at +4, +3, +2, +1, 0, −1, −2, −3 and −4, the uncounted state at a charge of −4 misses being stable by 1.46 eV."]}, "run_times": {"this_property": ["Our DFT code, r²SCAN single point (12 atoms, 36 k-points): 12 s on 4 vCPUs (Intel Xeon).", "Our DFT code, HSE06 single point with band energies (12 atoms, 36 k-points, bands at 3 k-points): 1.9 min on 16 vCPUs (Intel Xeon).", "Our DFT code, r²SCAN single point with band energies (12 atoms, 84 k-points, bands at 4 k-points): 25 s on 4 vCPUs (Intel Xeon).", "Our DFT code, r²SCAN DFPT Γ-point phonons, permittivity and Born charges with their ground state (12 atoms, 63 k-points, further k-points of its own for the field's response): 84 s on 16 vCPUs (AMD EPYC).", "pydefect, finite-size charge corrections, 51 runs: 2 to 3 s each on 4 vCPUs (AMD EPYC), summing to 2.4 min.", "Its runs, timed or not, include those on the perfect crystal, and any on an element, but not those behind its hull of competing phases."]}}